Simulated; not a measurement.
{"formula": "CsTlZnF4", "space_group": "P2_1/m", "property": "orbital make-up of the electronic states", "method": {"name": "r²SCAN, with Löwdin's projections of the states", "program": "our DFT code", "known_error": "In our tests on 61 crystals, our DFT code and VASP agreed within 0.05 eV on a centre and 1 point on a share nine times in ten, but another choice of orbitals often changes a share by 10 to 60% of itself, and typically moves a centre by 0.1 eV, or by 0.3 for an early metal's d and 0.7 for a metal's p."}, "notes": ["Our DFT code projects the states on free atoms' orbitals, made orthogonal by Löwdin's method, and our own script averages over energy, so counts and shares are approximate.", "A shell's centre is the mean energy of the middle 80% of its filled states, over all its element's atoms, and its marks are the means around their 10% and 90% points. Its count includes its share of the bonds, so a formally empty shell has one too.", "What a shell has below the lowest energy that is counted, as in the 2s bands of N, O and F, is left out, so its count can be short.", "In our tests against measurement (in arXiv:1505.05245 and arXiv:2007.11150), r²SCAN put the d states of Zn and Cd 1.6 to 3.2 eV too high.", "Energies are from the valence-band top, and states are counted down to −12 eV, or −17 for Cs 5p, Tl 6s and Zn 3d. A shell may have gaps between its marks, so its centre is a mean and needn't be a level. Weight in a distant band can pull a mark far out, and the centre too.", "The shares of the highest filled and the lowest empty state are means over any states that are degenerate with them. Those within 0.3 eV can differ, since a flatter band nearby can outweigh that state.", "The rest of the states lies in shells that aren't named, such as most elements' outer s, or in no orbital, as between the atoms. Most metals' empty p shells aren't projected on, so their neighbours' counts and shares take in part of that weight.", "The empty d shell of Cs isn't projected on, so the other atoms' shares take in part of that weight.", "These states are calculated without spin–orbit coupling, which would split Cs 5p and Tl 6p.", "The remaining notes are on the crystal's structure and ground state.", "Without spin–orbit coupling, the gap in r²SCAN of a halide of Tl or Pb is typically about 10% too narrow.", "With spin–orbit coupling a gap in r²SCAN is usually too narrow, so it needn't be nearer the real one than the gap without."], "structure": {"cell": {"a": 5.637, "b": 6.234, "c": 8.197, "beta": 103.51}, "sites": [["Cs", "2e", 0.193, 0.25, 0.1069], ["Tl", "2e", 0.8243, 0.25, 0.4788], ["Zn", "2e", 0.4163, 0.25, 0.7252], ["F", "2e", 0.3618, 0.25, 0.4833], ["F", "2e", 0.757, 0.25, 0.8123], ["F", "4f", 0.2749, -0.0041, 0.7862]], "relaxed_in": "r²SCAN", "starting_structure": "a calculated one from the Alexandria database"}, "values": {"filled_shells": {"Cs 5p": {"electrons_per_atom": 5.9, "centre_eV": -5.9, "lower_mark_eV": -6.2, "upper_mark_eV": -4.7}, "Tl 6s": {"electrons_per_atom": 1.8, "centre_eV": -2.29, "lower_mark_eV": -4.9, "upper_mark_eV": -0.1}, "Tl 6p": {"electrons_per_atom": 0.5, "centre_eV": -3.01, "lower_mark_eV": -5.3, "upper_mark_eV": -1.0}, "Zn 3d": {"electrons_per_atom": 9.9, "centre_eV": -3.68, "lower_mark_eV": -4.7, "upper_mark_eV": -1.2}, "F 2p": {"electrons_per_atom": 5.7, "centre_eV": -2.5, "lower_mark_eV": -4.5, "upper_mark_eV": -1.1}}, "shares_within_0.3_eV_of_the_valence_band_top_percent": {"Tl 6s": 48, "F 2p": 45, "Zn 3d": 3, "Tl 6p": 2, "the rest": 1}, "shares_within_0.3_eV_of_the_conduction_band_bottom_percent": {"Tl 6p": 75, "F 2p": 9, "Tl 6s": 1, "the rest": 15}, "shares_of_the_highest_filled_state_percent": {"Tl 6s": 51, "F 2p": 44, "Zn 3d": 2, "Tl 6p": 1, "the rest": 2}, "shares_of_the_lowest_empty_state_percent": {"Tl 6p": 75, "F 2p": 8, "the rest": 17}}, "ground_state": {"method": "r²SCAN", "program": "our DFT code", "energy_above_hull_meV_per_atom": 65, "magnetic_order": "none"}, "notes_on_the_results": {"notes": ["The highest energy at which Cs 5p holds most of the states is −5.51 eV, and the next band begins 0.35 eV above that."]}, "run_times": {"this_property": ["Our DFT code, r²SCAN single point with density of states (14 atoms, 80 k-points, 630-point k-mesh for the density of states): 68 s on 16 vCPUs (Intel Xeon)."]}}